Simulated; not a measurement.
{"formula": "AgIn3Sn", "space_group": "Fmmm", "property": "Bader charges", "method": {"name": "r²SCAN, with Bader's analysis of the density", "program": "our DFT code", "known_error": "In our tests on over 100 crystals, our DFT code's and VASP's mean charges of an element differed by 0.01 e in the median, and by about 0.3 e at most, in perchlorates, where our DFT code's match a calculation with all the electrons."}, "notes": ["Sites are numbered by element in the order of the structure's list, and are given only where an element's atoms differ by 0.05 e or more.", "A Bader charge is not an oxidation state: in a salt it's usually smaller, and in an alloy it also counts how the atoms share the space.", "Our own script averages the atoms' charges, and gives any maximum of the density on a bond between two like atoms of a non-metal or metalloid to those atoms.", "Electrons between the atoms, as in an electride, count as an atom's unless the density has a maximum there.", "The values leave out spin–orbit coupling.", "The remaining notes are on the crystal's structure and ground state.", "r²SCAN puts grey tin, the reference for Sn, about 0.1 eV per atom too far below white tin, the metal (against the real difference in Mehl et al., arXiv:2010.07168). So a metal's formation energy can be about 0.1 eV too high for each Sn atom, as our fit to measured intermetallics also finds, with a wide scatter. That changes its energy above the hull only where elemental Sn is a competing phase."], "structure": {"cell": {"a": 6.327, "b": 9.389, "c": 17.12}, "sites": [["Ag", "8f", 0.25, 0.25, 0.25], ["In", "8i", 0, 0, 0.2205], ["In", "16m", 0, 0.2392, 0.4005], ["Sn", "8g", 0.2416, 0, 0]], "relaxed_in": "r²SCAN", "starting_structure": "a calculated one from the Alexandria database"}, "values": {"mean_charges_e": {"Ag": -0.36, "In": 0.16, "Sn": -0.11}, "charges_of_unlike_sites_e": {"In1": 0.22, "In2": 0.12}, "mean_basin_volumes_Å3": {"Ag": 21.4, "In": 25.5, "Sn": 29.2}}, "ground_state": {"method": "r²SCAN", "program": "our DFT code", "energy_above_hull_meV_per_atom": 120, "magnetic_order": "none"}, "run_times": {"this_property": ["Our DFT code, r²SCAN single point with Bader charges (10 atoms, 351 k-points): 46 s on 4 vCPUs (Intel Xeon)."]}}